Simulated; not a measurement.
{"formula": "CoGa2Cl8", "space_group": "C2/c", "property": "altermagnetism and spin splitting", "method": {"name": "r²SCAN+U+rVV10 (U = 2.3 eV on Co)", "program": "dft", "known_error": "Its classing of a given order agreed with a second analysis for all 137 antiferromagnets in our tests, so it is as sure as the calculated order and structure."}, "notes": ["These values belong to the calculated collinear order, which may well not be the real one, and another order would have others.", "The remaining notes are on the crystal's structure and ground state.", "In our tests on five chlorides and bromides, the gap in r²SCAN with a U was up to 1.5 eV too narrow.", "r²SCAN+U+rVV10 can choose the wrong magnetic order, or give one to a crystal that really has none."], "caution": "The crystal's structure or ground state is in some doubt; see the notes after the results.", "structure": {"cell": {"a": 16.918, "b": 7.42, "c": 11.638, "beta": 131.72}, "sites": [["Co", "4e", 0, -0.0107, 0.25], ["Ga", "8f", 0.0894, 0.2551, 0.536], ["Cl", "8f", 0.0717, 0.2298, 0.1937], ["Cl", "8f", 0.0867, 0.2526, 0.723], ["Cl", "8f", 0.1553, 0.0036, 0.5253], ["Cl", "8f", 0.1688, 0.4923, 0.5569]], "relaxed_in": "r²SCAN+U+rVV10 (U = 2.3 eV on Co)", "starting_structure": "a calculated one from the Alexandria database"}, "values": {"is_altermagnet": false, "largest_spin_moment_within_a_sphere_μB": 2.68}, "ground_state": {"method": "r²SCAN+U+rVV10", "program": "dft", "energy_above_hull_meV_per_atom": 0, "magnetic_order": "antiferromagnetic", "kind_of_order_is_decided_in_this_method": false}, "notes_on_the_results": {"notes": ["In the calculated order, spins are opposed in all of the Co–Co pairs at 5.82 Å and in all at 7.25 Å. The real crystal's pattern can be another.", "It isn't an altermagnet, since an inversion takes one spin's atoms to the other's, which makes the two spins' bands the same at every k-point. None of the orders that were searched is one.", "The remaining notes are on the crystal's structure and ground state.", "The magnetic order is undecided, since the lowest states are too close to rank with confidence."]}}